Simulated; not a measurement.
{"property": "formation energy and charge levels of a defect in a 2D semiconductor or insulator", "host": "monolayer SnS (puckered)", "formula": "SnS", "defect": "an adatom of Sb", "symbol": "Sb_ad", "series": ["Adatoms on monolayer SnS, with what is put in changing", "Monolayers with Sb as an adatom, with the host changing"], "method": "Plane-wave PAW DFT in our DFT code, on a free-standing monolayer that repeats only in its plane, with no symmetry and no vibrations. r²SCAN+rVV10 made 92 rough relaxations in a cell of 48 sites at one k-point, from different sites, remade bonds, random moves and net spins, and from the lowest neutral shapes among 120 relaxations in a learned potential. The search had no starts from the learned potential PET-MAD. In 3,051 other cases its starts gave a neutral form over 0.1 eV (4% of a typical gap) below the other first starts' in 1.0%, and such a form of another defect in 2.4%. That test covered only neutral states. r²SCAN+rVV10 relaxed the lowest few at each charge in the main cell of 100 sites at Γ, and HSE06, which has no dispersion here, relaxed the lowest few of those, and each charge's shape at the next. r²SCAN+rVV10 also tried HSE06's lowest. rev-vdW-DF2 relaxed only r²SCAN+rVV10's lowest, or failing that HSE06's. Each of these three functionals has its own lattice, which is held. Forces were brought under 0.025 eV/Å. The charges from −2 to +2 were tried. The screened hybrid is a single point on HSE06's structure. It is r²SCAN with a share of exact exchange that follows the sheet's calculated screening, from 10% at short range to 100% at long range. Spin–orbit coupling is only in the values that name it, which are single points with any moment along the normal. Each listed charge's lowest state in the main cell was tested by our DFT code's search for lower electronic states. A charged cell is corrected to a lone defect by our own form of the dielectric-slab correction (after Komsa and others, Phys. Rev. X 4, 031044), with r²SCAN+rVV10's static polarisabilities and the far atoms' potentials.", "lab_check_and_known_error": "This kind missed its lab check for levels, sites and ionisation energies, and passed it for the type of doping. The levels were measured by tunnelling in Mo and W dichalcogenides on substrates, while these sheets are free, and are themselves uncertain by 0.1 to 0.35 eV. With spin–orbit shifts added, HSE06's one-electron levels missed 21 measured depths by 0.30 eV on average (14% of the gap, against a mark of 10%), mostly by being shallower, and ordered 87% of clearly different pairs rightly. Its charge transition levels missed 12 by 0.29 eV (15%), the screened hybrid's by 0.27 (14%), and both ordered only 55% rightly. HSE06 had the measured type of doping in 24 of 26 cases, and the site, shape or spin in 10 of 14, some of them measured on thicker crystals, and two hosts' ionisation energies missed by 3% on average. Before doubtful measurements were set aside those were 25 of 29, 10 of 15 and, for three hosts, 6%. No formation energy was checked against a measurement. In r²SCAN+rVV10, and mostly in Mo and W dichalcogenides, a cell about twice as large moved formation energies and levels by 0.02 eV on average (under 1% of the mean energy or gap), though a shallow carrier's can move by 0.2. In that functional VASP repeated 49 formation energies to 0.02 eV on average (0.7% of their mean size), and 99 levels to under 0.01 eV (0.3% of the gap). In 59 cases from across this kind, a search with three times the starts found an HSE06 state that was over 0.1 eV lower (4% of a typical gap) at 10 of 195 charges, by up to 0.85 eV, though at none in a Mo or W dichalcogenide.", "definitions": "A defect counts as named while its guests stay near their sites and no other atom leaves its own by most of a bond. Other defects of the same atoms, such as swaps, weren't searched in full. Charge transition levels are thermodynamic, between the lowest shapes and spins found at each charge, and include the weakly screened energy of charging a sheet in vacuum. Of the band gaps, only the screened hybrid's and G₀W₀'s have that energy too, so a level just beyond another method's edge (a negative depth) can be inside a free sheet's gap. The screened hybrid's depths can be a few tenths of an eV too large, as its gap is mostly wider than G₀W₀'s and lacks spin–orbit coupling. A substrate or a dielectric would narrow the gap, and make donors and acceptors shallower. A carrier spreads over the cell if its mean weight on the outer half of the atoms is over 60% of that on all. A charge that is only such a carrier isn't counted, and a method that doesn't hold a charge has no value for its levels. A defect that is positive at mid-gap acts as a donor, and one that is negative as an acceptor, while a neutral one may still be a deep trap. There two charges are given where a level lies within 0.1 eV, and a neutral defect's spread carrier counts as given up. The screening length is 2π times the in-plane polarisability. One-electron levels are Kohn–Sham eigenvalues above that method's valence band, aligned by the far atoms with no charge correction. They're among the ten bands on either side of the last filled one, less those that spread over the cell. Without spin or spin–orbit coupling each holds two electrons. HSE06's solid reservoirs have r²SCAN+rVV10's cells, which are scaled to its own minimum unless they hold layers, chains or molecules. In a limit that is rich in one of the host's elements, the monolayer sets the other's, and no further compound is considered. A method in which the monolayer is unstable against its elements has no such limits. Heights count from the bent sheet, and nearest atoms are in Å from the defect's middle, with z along the normal. Moments are Hirshfeld's. A small v is a vacancy.", "notes": ["Sb_ad(-1) bends or strains the whole cell, so its energy depends on the cell's size.", "In HSE06 the level to the charge -2 lies well inside the conduction band, and isn't listed.", "The charge +3 wasn't tried, and may be stable too.", "In HSE06 the charge +2 is stable over less than 0.15 eV, which is within the method's error."], "host_values": {"lattice_constants_Å": {"HSE06": [3.965, 4.439], "r²SCAN+rVV10": [3.959, 4.353], "rev-vdW-DF2": [4.053, 4.243]}, "bonds_in_HSE06_Å": {"Sn–S": [2.57, 2.66]}, "band_gap_eV": {"HSE06": 2.23, "screened hybrid": 3.08, "r²SCAN+rVV10": 1.87, "rev-vdW-DF2": 1.51, "r²SCAN+rVV10 with spin–orbit coupling": 1.79, "G₀W₀ from r²SCAN, on HSE06's structure": 3.07}, "valence_band_from_the_vacuum_eV": {"HSE06": -5.21, "screened hybrid": -5.67, "r²SCAN+rVV10": -4.95, "rev-vdW-DF2": -4.79, "r²SCAN+rVV10 with spin–orbit coupling": -4.96}, "static_screening_length_in_r²SCAN+rVV10_Å": 79.6, "carriers_trapped_by_the_perfect_sheet": {"about": "In the same cells and methods, the sheet with no defect was searched for a pair of holes or of electrons that traps itself, from joined atoms and broken bonds, and in HSE06 for a single carrier, from a few distortions. A positive depth means that they are lower trapped than in the band, and a negative one that the state is metastable. No barrier to trapping was calculated, and none of this was checked against a measurement.", "states": [{"carriers": "an electron", "structure_in_HSE06": "Of the host's atoms, these have drawn together: S–Sn from 3.37 to 2.67 Å. Of the host's atoms, these have drawn apart: S–Sn from 2.66 to 3.12 Å, S–Sn from 2.66 to 3.15 Å and S–Sn from 2.66 to 3.26 Å. The sheet bends by 0.3 Å across the cell. The largest moment is 0.31 μB, on Sn.", "transition": "(0/-1)", "below_the_conduction_band_eV": {"HSE06": -0.44, "screened hybrid": -0.01}}, {"carriers": "two electrons", "structure_in_HSE06": "Of the host's atoms, these have drawn together: S–Sn from 3.37 to 2.61 Å, S–Sn from 3.37 to 2.69 Å, S–Sn from 3.37 to 2.75 Å and Sn–Sn from 4.16 to 3.01 Å. Of the host's atoms, these have drawn apart: S–Sn from 2.66 to 3.18 Å, S–Sn from 2.66 to 3.24 Å and S–Sn from 2.66 to 3.52 Å. The sheet bends by 0.4 Å across the cell.", "transition": "(0/-2)", "below_the_conduction_band_eV": {"HSE06": -0.16, "screened hybrid": 0.28, "r²SCAN+rVV10": -0.3}}, {"carriers": "a hole", "structure_in_HSE06": "No bond is made or broken. The sheet bends by 0.2 Å across the cell. The largest moment is 0.32 μB, on Sn.", "transition": "(+1/0)", "above_the_valence_band_eV": {"HSE06": -0.15, "screened hybrid": 0.23}}, {"carriers": "two holes", "structure_in_HSE06": "Of the host's atoms, these have drawn together: S–Sn from 3.37 to 2.60 Å (×2). Of the host's atoms, these have drawn apart: S–Sn from 2.66 to 3.47 Å (×2). The sheet bends by 0.5 Å across the cell.", "transition": "(+2/0)", "above_the_valence_band_eV": {"HSE06": -0.08, "screened hybrid": 0.26, "r²SCAN+rVV10": -0.36}}]}, "formation_energy_eV_per_formula_unit": {"HSE06": -0.82, "r²SCAN+rVV10": -0.77, "rev-vdW-DF2": -0.83}}, "formation_energy_when_neutral_eV": {"from solid Sb (R-3m)": {"HSE06": 1.73, "r²SCAN+rVV10": 1.81, "rev-vdW-DF2": 1.82}}, "energy_released_as_the_free_neutral_atom_joins_the_sheet_eV": {"HSE06": 0.76, "r²SCAN+rVV10": 0.98, "rev-vdW-DF2": 1.1}, "charge_with_the_Fermi_level_at_mid_gap": {"HSE06": "+1 or 0", "screened hybrid": "+1 or 0", "r²SCAN+rVV10": "0 or -1", "rev-vdW-DF2": "0 or -1"}, "charges_stable_within_the_gap": {"HSE06": [2, 1, 0, -1], "screened hybrid": [2, 1, 0, -1]}, "charge_transition_levels": [{"transition": "(+2/+1)", "from_the_vacuum_eV": {"HSE06": -5.12, "screened hybrid": -5.15, "r²SCAN+rVV10": -5.09, "rev-vdW-DF2": -5.07, "r²SCAN+rVV10 with spin–orbit coupling": -5.11}, "above_the_valence_band_eV": {"HSE06": 0.09, "screened hybrid": 0.52, "r²SCAN+rVV10": -0.14, "rev-vdW-DF2": -0.27, "r²SCAN+rVV10 with spin–orbit coupling": -0.15}, "below_the_conduction_band_eV": {"HSE06": 2.14, "screened hybrid": 2.57, "r²SCAN+rVV10": 2.01, "rev-vdW-DF2": 1.78, "r²SCAN+rVV10 with spin–orbit coupling": 1.93}, "notes_on_the_results": {"caution": ["In HSE06 the perfect sheet's own level for trapped holes is deeper than this one or within 0.2 eV of it, so in this step the defect holds them little better, if at all."]}}, {"transition": "(+1/0)", "from_the_vacuum_eV": {"HSE06": -4.08, "screened hybrid": -4.22, "r²SCAN+rVV10": -4.2, "rev-vdW-DF2": -4.2, "r²SCAN+rVV10 with spin–orbit coupling": -4.21}, "above_the_valence_band_eV": {"HSE06": 1.13, "screened hybrid": 1.45, "r²SCAN+rVV10": 0.76, "rev-vdW-DF2": 0.59, "r²SCAN+rVV10 with spin–orbit coupling": 0.75}, "below_the_conduction_band_eV": {"HSE06": 1.1, "screened hybrid": 1.63, "r²SCAN+rVV10": 1.11, "rev-vdW-DF2": 0.92, "r²SCAN+rVV10 with spin–orbit coupling": 1.03}}, {"transition": "(0/-1)", "from_the_vacuum_eV": {"HSE06": -3.98, "screened hybrid": -4.02, "r²SCAN+rVV10": -3.95, "rev-vdW-DF2": -3.96, "r²SCAN+rVV10 with spin–orbit coupling": -3.96}, "above_the_valence_band_eV": {"HSE06": 1.24, "screened hybrid": 1.65, "r²SCAN+rVV10": 1.0, "rev-vdW-DF2": 0.83, "r²SCAN+rVV10 with spin–orbit coupling": 1.0}, "below_the_conduction_band_eV": {"HSE06": 1.0, "screened hybrid": 1.43, "r²SCAN+rVV10": 0.87, "rev-vdW-DF2": 0.68, "r²SCAN+rVV10 with spin–orbit coupling": 0.79}}], "agreement_of_the_methods": "HSE06, r²SCAN+rVV10 and rev-vdW-DF2 agree on the sign of the formation energy from the elements, and span 0.09 eV, or 5% of the largest. HSE06, screened hybrid, r²SCAN+rVV10 and rev-vdW-DF2 agree on its charge at mid-gap, though a level lies close to there. From the vacuum, the 4 functionals' (+2/+1) levels span 0.08 eV, or 4% of HSE06's gap. From the vacuum, the 4 functionals' (+1/0) levels span 0.14 eV, or 6% of HSE06's gap. From the vacuum, the 4 functionals' (0/-1) levels span 0.07 eV, or 3% of HSE06's gap.", "states": [{"charge": 2, "method": "HSE06", "net_spin_μB": 1, "structure": "One Sb lies 1.47 Å beyond the sheet's outer plane of atoms, with 1 S at 2.43 Å and 1 Sn at 2.82 Å.", "largest_moments_μB": ["Sb 0.59", "Sn 0.12", "S 0.08"], "Bader_charges_e": ["Sb +0.46"], "one_electron_levels_in_the_gap_eV": {"HSE06": ["0.03: up, filled, 44% on S, 30% on Sn, 26% on Sb", "2.01: up, empty, 46% on Sn, 37% on S, 17% on Sb", "1.17: down, empty, 47% on Sb, 27% on S, 26% on Sn", "2.10: down, empty, 49% on Sn, 36% on S, 15% on Sb"], "r²SCAN+rVV10 with spin–orbit coupling": ["0.76: empty", "1.51: empty", "1.60: empty", "1.71: empty"]}, "charge_correction_eV": 2.15, "nearest_atoms": ["Sb 0.00 0.00 2.85", "S -0.58 1.47 1.01", "Sn 1.20 -1.77 1.01", "Sn -2.62 -1.57 1.38", "Sn 1.54 3.26 1.43", "S -0.69 -3.39 0.93", "S 3.30 1.27 1.08"]}, {"charge": 1, "method": "HSE06", "net_spin_μB": 0, "structure": "One Sb lies 1.37 Å beyond the sheet's outer plane of atoms, bridging two atoms, with 1 S at 2.45 Å and 2 Sn at 2.79 and 3.12 Å. The sheet bends by 0.2 Å across the cell.", "Bader_charges_e": ["Sb +0.21"], "one_electron_levels_in_the_gap_eV": {"HSE06": ["0.20: filled, 34% on Sn, 33% on S, 32% on Sb", "2.09: empty, 47% on Sn, 37% on S, 16% on Sb"], "r²SCAN+rVV10 with spin–orbit coupling": ["0.20 (×2): filled", "1.60 (×2): empty"]}, "charge_correction_eV": 0.55, "nearest_atoms": ["Sb 0.00 0.00 2.93", "S -0.43 1.56 1.10", "Sn 1.29 -1.76 1.19", "Sn -2.45 -1.65 1.93", "Sn 1.63 3.24 1.52", "S -0.55 -3.45 1.22"]}, {"charge": 0, "method": "HSE06", "net_spin_μB": 1, "structure": "One Sb lies 1.42 Å beyond the sheet's outer plane of atoms, with 1 S at 2.44 Å and 2 Sn at 2.99 and 3.05 Å. Of the host's atoms, these have drawn apart: S–Sn from 2.66 to 3.21 Å. The sheet bends by 0.4 Å across the cell.", "largest_moments_μB": ["Sb 0.47", "Sn 0.18", "S 0.11"], "Bader_charges_e": ["Sb +0.08"], "one_electron_levels_in_the_gap_eV": {"HSE06": ["0.20: up, filled, 40% on Sn, 32% on S, 28% on Sb", "0.54: up, filled, 37% on Sb, 32% on S, 31% on Sn", "0.33: down, filled, 41% on Sn, 30% on S, 29% on Sb", "1.55: down, empty, 37% on Sb, 34% on Sn, 29% on S"], "r²SCAN+rVV10 with spin–orbit coupling": ["0.13: filled", "0.25: filled", "0.43: filled", "1.12: empty"]}, "nearest_atoms": ["Sb 0.00 0.00 3.19", "S -0.12 1.39 1.19", "Sn -2.00 -1.98 2.16", "Sn 1.86 -2.00 1.83", "Sn 2.03 3.01 1.64"], "next_states_found": [{"higher_by_eV": {"HSE06": 0.03}, "net_spin_μB": 1, "structure": "One Sb lies 1.39 Å beyond the sheet's outer plane of atoms, with 1 S at 2.43 Å and 2 Sn at 3.02 Å. The sheet bends by 0.4 Å across the cell."}, {"higher_by_eV": {"HSE06": 0.16}, "net_spin_μB": 1, "structure": "One Sb lies 2.20 Å beyond the sheet's outer plane of atoms, bridging two atoms, with 2 Sn at 2.77 and 3.08 Å. Of the host's atoms, these have drawn apart: S–Sn from 2.57 to 3.05 Å."}]}, {"charge": -1, "method": "HSE06", "net_spin_μB": 0, "structure": "One Sb lies 1.39 Å beyond the sheet's outer plane of atoms, with 1 S at 2.45 Å and 2 Sn at 2.96 Å. Of the host's atoms, these have drawn apart: S–Sn from 2.66 to 3.27 Å (×2). The sheet bends by 0.6 Å across the cell.", "Bader_charges_e": ["Sb -0.15"], "one_electron_levels_in_the_gap_eV": {"HSE06": ["0.17: filled, 42% on Sn, 29% on S, 29% on Sb", "0.62: filled, 37% on Sn, 35% on Sb, 27% on S"], "r²SCAN+rVV10 with spin–orbit coupling": ["0.09 (×2): filled", "0.55 (×2): filled"]}, "charge_correction_eV": 0.51, "nearest_atoms": ["Sb 0.00 0.00 3.31", "S 0.00 1.32 1.24", "Sn 1.92 -2.03 2.34", "Sn -1.94 -2.00 2.33", "Sn 2.14 2.91 1.72", "Sn -2.13 2.91 1.72"], "next_states_found": [{"higher_by_eV": {"HSE06": 0.92}, "net_spin_μB": 2, "structure": "One Sb lies 2.75 Å beyond the sheet's outer plane of atoms, bridging two atoms, with 2 Sn at 3.00 and 3.14 Å. Of the host's atoms, these have drawn together: S–Sn from 3.37 to 2.80 Å. Of the host's atoms, these have drawn apart: S–Sn from 2.57 to 3.27 Å and S–Sn from 2.66 to 3.60 Å."}]}], "lowest_neutral_shapes_of_the_search": [{"method": "r²SCAN+rVV10, roughly, in the small cell", "above_the_lowest_eV": 0.0, "net_spin_μB": 1, "structure": "One Sb lies 1.42 Å beyond the sheet's outer plane of atoms, with 1 S at 2.44 Å and 2 Sn at 3.00 and 3.02 Å. The sheet bends by 0.2 Å across the cell."}, {"method": "r²SCAN+rVV10, roughly, in the small cell", "above_the_lowest_eV": 0.07, "net_spin_μB": 1, "structure": "One Sb lies 2.21 Å beyond the sheet's outer plane of atoms, bridging two atoms, with 2 Sn at 2.76 and 3.09 Å. Of the host's atoms, these have drawn apart: S–Sn from 2.57 to 3.02 Å."}, {"method": "r²SCAN+rVV10, roughly, in the small cell", "above_the_lowest_eV": 0.29, "net_spin_μB": 1, "structure": "One Sb lies 1.53 Å beyond the sheet's outer plane of atoms, with 1 S at 2.43 Å and 2 Sn at 2.95 and 3.16 Å. Of the host's atoms, these have drawn apart: S–Sn from 2.67 to 3.84 Å. The sheet bends by 0.2 Å across the cell."}, {"method": "r²SCAN+rVV10, roughly, in the small cell", "above_the_lowest_eV": 0.32, "net_spin_μB": 1, "structure": "One Sb lies 2.12 Å beyond the sheet's outer plane of atoms, with 2 Sn at 2.74 and 3.31 Å. Of the host's atoms, these have drawn apart: S–Sn from 2.67 to 3.34 Å."}], "run_times": ["r²SCAN+rVV10 single point in our DFT code (48 atoms): 20 s on 4 vCPUs (AMD EPYC).", "r²SCAN+rVV10 rough relaxations of the search, up to eight in turn, in our DFT code, 18 runs (49 atoms): 62 to 8,925 s each on 4 vCPUs (AMD EPYC 9755).", "relaxations with a learned potential, and not DFT (49 atoms): 5 s on one shared H100.", "r²SCAN+rVV10 single point in our DFT code, 7 runs (100 to 101 atoms): 27 to 145 s each on 16 vCPUs (AMD EPYC, AMD EPYC 9755).", "r²SCAN+rVV10 relaxation in our DFT code, 13 runs (101 atoms): 117 to 462 s each on 16 vCPUs (AMD EPYC 9755, Intel Xeon 6975P-C, Intel Xeon Platinum 8488C).", "HSE06 single point in our DFT code (100 atoms): 14 s on one H100.", "HSE06 relaxation in our DFT code, 18 runs (101 atoms): 13 to 29 s each on one H100.", "HSE06 search for a lower electronic state in our DFT code, 5 runs (101 atoms): 27 to 34 s each on one H100.", "r²SCAN+rVV10 search for a lower electronic state in our DFT code, 5 runs (101 atoms): 189 to 339 s each on 16 vCPUs (AMD EPYC 9755).", "screened hybrid single point in our DFT code (100 atoms): 29 s on one H100.", "screened hybrid single point with a search for a lower electronic state in our DFT code, 5 runs (101 atoms): 42 to 93 s each on one H100.", "rev-vdW-DF2 single point in our DFT code (100 atoms): 29 s on 16 vCPUs (AMD EPYC).", "rev-vdW-DF2 relaxation with a search for a lower electronic state in our DFT code, 5 runs (101 atoms): 134 to 552 s each on 16 vCPUs (AMD EPYC 9755, Intel Xeon Platinum 8259CL).", "r²SCAN+rVV10 spin–orbit single point in our DFT code (100 atoms): 15 s on one H200.", "r²SCAN+rVV10 spin–orbit single point with a search for a lower electronic state in our DFT code, 5 runs (101 atoms): 12 to 33 s each on one H100."]}